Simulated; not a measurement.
{"formula": "Mg3Ir2Al7", "space_group": "C2/c", "property": "electric field gradients and quadrupole couplings", "method": {"name": "r²SCAN", "program": "dft", "known_error": "These runs use's own PAW data, which differ from the ground state's."}, "notes": ["The gradients are for atoms at rest. Vzz is the tensor's principal value of largest size. A coupling is the size of eQVzz/h, for the isotope's tabulated quadrupole moment Q (Stone, IAEA, INDC(NDS)-0833, 2021). A site's number counts its element's sites in the structure's order.", "Spin–orbit coupling is left out, which can move the gradients at and beside Ir. In our tests it moved some heavy elements' by next to nothing, and Bi's in Bi₂Se₃ by over half."], "caution": "Some of these results are doubtful; see the notes after them.", "structure": {"cell": {"a": 9.285, "b": 9.53, "c": 9.73, "beta": 93.87}, "sites": [["Mg", "4e", 0, 0.1433, 0.25], ["Mg", "8f", 0.2005, 0.4429, 0.3075], ["Ir", "8f", 0.2461, 0.2774, 0.8481], ["Al", "4e", 0, 0.7631, 0.25], ["Al", "8f", 0.0725, 0.3766, 0.0152], ["Al", "8f", 0.12, 0.0727, 0.9712], ["Al", "8f", 0.2154, 0.3405, 0.5966]], "relaxed_in": "r²SCAN", "starting_structure": "a guess, made by putting other elements into a known structure and scaling its cell"}, "values": {"sites": {"Mg1": {"Vzz_1e21_V_per_m2": -3.6, "asymmetry": 0.06, "isotope": "25Mg", "quadrupole_coupling_size_MHz": 17.3, "highest_NQR_line_MHz": 5.2}, "Mg2": {"Vzz_1e21_V_per_m2": -3.62, "asymmetry": 0.55, "isotope": "25Mg", "quadrupole_coupling_size_MHz": 17.4, "highest_NQR_line_MHz": 4.96}, "Ir": {"Vzz_1e21_V_per_m2": -4.59, "asymmetry": 0.74, "Vzz_axis": "at 15° to its shortest bond (to Al)", "isotope": "191Ir", "quadrupole_coupling_size_MHz": 90.5, "highest_NQR_line_MHz": 49.2}, "Al1": {"Vzz_1e21_V_per_m2": -6.4, "asymmetry": 0.25, "isotope": "27Al", "quadrupole_coupling_size_MHz": 22.7, "highest_NQR_line_MHz": 6.73}, "Al2": {"Vzz_1e21_V_per_m2": 3.03, "asymmetry": 0.62, "isotope": "27Al", "quadrupole_coupling_size_MHz": 10.8, "highest_NQR_line_MHz": 3.03}, "Al3": {"Vzz_1e21_V_per_m2": 2.78, "asymmetry": 0.92, "isotope": "27Al", "quadrupole_coupling_size_MHz": 9.86, "highest_NQR_line_MHz": 2.64}, "Al4": {"Vzz_1e21_V_per_m2": -3.46, "asymmetry": 0.36, "isotope": "27Al", "quadrupole_coupling_size_MHz": 12.3, "highest_NQR_line_MHz": 3.59}}}, "ground_state": {"method": "r²SCAN", "program": "dft", "energy_above_hull_meV_per_atom": 54, "magnetic_order": "none"}, "notes_on_the_results": {"notes": ["By Löwdin's projections in the DFT code, Ir's d orbitals hold 8.39 electrons, and dxy + dx²−y² − (dxz + dyz)/2 − dz² is +0.08, with z along the axis of Vzz. These counts move charge from anions to cations, so they compare only between sites with like neighbours, and to about 0.03 electron. A positive imbalance makes Vzz more positive, but uneven p orbitals, which aren't counted, often outweigh it.", "The gradient at Ir is less sure than the known error says.", "At Mg1, Mg2, Al1, Al2, Al3 and Al4, a coarser mesh of k-points may change the gradient by up to a quarter, or by 0.04 × 10²¹ V/m² where it is small.", "Where the asymmetry is near 1, Vzz's sign and axis say little."]}, "run_times": {"this_property": ["r²SCAN single point with electric field gradients (24 atoms, 500 k-points): 2.3 min on 16 vCPUs (Intel Xeon).", "r²SCAN single point with electric field gradients on a coarser k-mesh as a check (24 atoms, 216 k-points): 98 s on 4 vCPUs (Intel Xeon).", "r²SCAN single point (24 atoms, 216 k-points): 26 s on 16 vCPUs (AMD EPYC).", "Together these used 50 vCPU-minutes."]}}